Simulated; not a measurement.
{"formula": "CuFeRh4S8", "space_group": "F-43m", "property": "band gap", "method": {"name": "HSE06, without phonons or spin–orbit coupling", "program": "dft", "known_error": "In our tests on 44 magnetic insulators of 3d metals, HSE06 missed the measured gap, mostly an edge of absorption, by 0.7 eV on average, and was usually too wide."}, "notes": ["Whether the gap is direct is judged in the zone of the magnetic cell, which is twice as large as the crystal's primitive cell and folds its bands.", "HSE06 can open a false gap in a magnetic chalcogenide, pnictide or intermetallic compound of V, Cr, Fe, Co or Ni that is really a metal, or make a real gap far too wide: in one of our tests three times the measured one.", "The remaining notes are on the crystal's structure and ground state.", "r²SCAN's large moments can open a gap in a chalcogenide or pnictide of Fe, Co or Ni that is really a metal, as FeSe is, though a real gap may also be over twice as wide.", "r²SCAN can choose the wrong magnetic order, or give one to a crystal that really has none."], "values": {"band_gap_eV": 1.28, "gap_type": "indirect", "least_direct_gap_eV": 1.31}, "structure": {"cell": {"a": 9.854}, "sites": [["Cu", "4a", 0, 0, 0], ["Fe", "4c", 0.25, 0.25, 0.25], ["Rh", "16e", 0.6265, 0.6265, 0.6265], ["S", "16e", 0.3837, 0.3837, 0.3837], ["S", "16e", 0.8648, 0.8648, 0.8648]], "relaxed_in": "r²SCAN", "starting_structure": "a calculated one from the Materials Project"}, "ground_state": {"method": "r²SCAN", "program": "dft", "energy_above_hull_meV_per_atom": 0, "band_gap_eV": 0.54, "magnetic_order": "antiferromagnetic"}, "run_times": {"this_property": ["HSE06 single point with band energies (28 atoms, 25 k-points, bands at 7 k-points, spin-polarised): 99 s on 32 vCPUs (AMD EPYC)."]}}